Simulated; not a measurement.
{"step": "cod* → cyclo[CH2CH2CHCHCH2CHCHCH]* + H*", "abbreviations": {"cod": "1,5-cyclooctadiene, C8H12"}, "face": "Cu(111)", "about": "Part of a network of reactions for the thermal atomic layer deposition of Cu on itself. The slab was cut from the crystal at rev-vdW-DF2's lattice (a = 3.608 Å), and is 6.2 Å thick, with its lowest 50% of atoms held. In rev-vdW-DF2's tests of this slab with Cl, CO and an adatom, a finer k-mesh than the energies' moved an energy of adsorption by up to 0.02 eV (1.4%), a wider cell (where the site was the same) by 0.03 eV (2.2%), and more held layers by 0.04 eV (3.0%), where the percentages are of those energies' mean size.", "method": "Plane-wave PAW DFT in our DFT code. rev-vdW-DF2 made the structures and vibrations, from starts that learned potentials proposed, and r²SCAN+rVV10, optB88-vdW and RPBE are single points on those structures. optB88-vdW is close kin to rev-vdW-DF2, so their agreement shows little, and RPBE has no dispersion, so it binds large fragments too weakly. A star marks what is adsorbed. Each fragment is alone in its cell on a clean face, where a film that grows is crowded and rough. Energies are electronic, with no zero-point energy unless they say so. The slab is Cu64, with its lowest 32 atoms held, in a cell of 0.90 nm² by 25 Å, with a dipole correction. Its k-mesh is 2×2 shifted for structures and 4×4 shifted for energies, which are extrapolated from a Gaussian smearing of 0.2 eV. Each energy had a search for lower electronic states. rev-vdW-DF2's also tested for a magnet, and the other methods have spin only where it found one. Wavenumbers are with the slab held still, so by the reduced mass the stretch of a bond to one of its atoms is too low, by up to about half where that atom is much the lighter. Reactants and products are each at their lowest found, and apart, from runs that aren't among those timed here. Free molecules and solids were relaxed in rev-vdW-DF2 too, in cells and meshes of their own, and each method has one cutoff for them and the slab. Atoms count as bonded within 1.22 times the sum of their covalent radii plus 0.1 Å, and hollows of different stacking aren't told apart.", "search": "The learned potential PET-MAD began 18 scans and 40 guesses with the bonds half made, and refined the lowest, which it also tried at 24 other places. Another learned potential climbed from 32 copies of the lowest tops. DFT tried 4 of the lowest paths, and a lower one may exist. Moves between sites and conformers are taken to be faster than the step. One calculator jumped between all these structures, which is the likely cause of any warning on its trajectory's energy.", "known_errors": ["Against 15 barriers of small molecules on Ru, Rh, Ir and NiAl, derived from measurements (three are those of functionals that match molecular beams, one of them RPBE), the mean absolute error was 0.41 eV (46% of the mean size) in rev-vdW-DF2, 0.50 (55%) in r²SCAN+rVV10, 0.35 (39%) in optB88-vdW and 0.16 (18%) in RPBE. On average rev-vdW-DF2 put the 7 from the gas 0.56 eV (77%) too low, the 5 splittings on the surface 0.29 eV (31%) too low and the 3 recombinations 0.28 eV (22%) too high. In rev-vdW-DF2, 29 differences between them of over 0.2 eV (0.87 on average) were 58% off, and 86% had the right sign. So rev-vdW-DF2 missed our pass mark (0.2 eV and 25%, with differences under 50% off and 85% right in sign). RPBE met it. Trends between faces are barely tested. No measured case had a halogen, a precursor or a large ligand, or was on Mo or a silicide.", "A random 162 steps were searched again on PET-MAD alone, about three times as hard and from another seed. In rev-vdW-DF2 its top was over 0.1 eV lower (about 14% of a typical barrier) in 24, and that much higher in 11. Only 10 of the lower ones were converged saddles that lead to the products, and those were at most 0.5 eV lower.", "As a test of the program alone, VASP made r²SCAN+rVV10 single points on the same structures for 1099 steps of smaller fragments without spin. Its barriers differed from our DFT code's by a mean 0.004 eV (0.6% of their mean size), and by at most 0.03."], "outcome": "The top is a saddle that was converged on DFT's forces, with a negative curvature along its mode. DFT relaxations from its two sides gave the structures before and after it. Those could stop at 0.05 eV/Å, so either may be a shelf and no true minimum.", "top_above_the_reactants_eV": {"rev-vdW-DF2": 1.0, "r²SCAN+rVV10": 0.88, "optB88-vdW": 1.15, "RPBE": 1.26, "range": "0.38 eV, 35% of their mean size (0.27 eV without RPBE)"}, "top_above_the_free_molecule_eV": {"rev-vdW-DF2": 0.3, "r²SCAN+rVV10": -0.06, "optB88-vdW": 0.3, "RPBE": 1.73, "range": "1.79 eV, 300% of their mean size (0.36 eV without RPBE)", "signs": "differ"}, "reaction_energy_eV": {"rev-vdW-DF2": 0.42, "r²SCAN+rVV10": 0.2, "optB88-vdW": 0.55, "RPBE": 0.69, "range": "0.49 eV, 105% of their mean size (0.35 eV without RPBE)", "signs": "agree"}, "rates": {"about": "By transition-state theory, at kT/h over the highest in free energy of the top and the two sides, with no tunnelling, diffusion or count of equivalent paths. Where two fragments meet, a constant is per site, and is to be multiplied by both coverages. The adsorbate's atoms vibrate harmonically on a rigid slab, with imaginary modes and those under 50 cm⁻¹ raised to that, which understates the entropy of what is loosely bound.", "°C": [200, 300, 400], "forward": {"rev-vdW-DF2_zero_point_change_to_the_top_eV": -0.18, "rev-vdW-DF2_prefactor_over_the_top_at_300_°C_per_s": "1.7e+12", "log10_rate_constant_per_s": {"rev-vdW-DF2": [3.4, 5.0, 6.1], "r²SCAN+rVV10": [4.6, 6.0, 7.0], "optB88-vdW": [1.8, 3.6, 5.0], "RPBE": [0.6, 2.7, 4.2], "range": [4.0, 3.3, 2.8], "range_without_RPBE": [2.8, 2.4, 2.0]}}, "backward": {"rev-vdW-DF2_zero_point_change_to_the_top_eV": -0.03, "rev-vdW-DF2_prefactor_over_the_top_at_300_°C_per_s": "1.4e+13", "log10_rate_constant_per_s": {"rev-vdW-DF2": [7.2, 8.3, 9.1], "r²SCAN+rVV10": [6.1, 7.4, 8.3], "optB88-vdW": [7.0, 8.1, 8.9], "RPBE": [7.4, 8.4, 9.2], "range": [1.3, 1.0, 0.9], "range_without_RPBE": [1.1, 0.9, 0.8]}}, "from_the_gas": {"about": "Of an ideal gas that is trapped at every collision, and then either leaves or takes this step, on 15 sites a nm².", "collisions_per_site_and_s_at_10_Pa": [7800.0, 7100.0, 6500.0], "log10_chance_per_collision": {"rev-vdW-DF2": [-6.0, -5.5, -5.2], "r²SCAN+rVV10": [-2.1, -2.4, -2.5], "optB88-vdW": [-6.0, -5.6, -5.2], "RPBE": [-21.2, -18.1, -15.9], "range": [19.1, 15.7, 13.4], "range_without_RPBE": [3.9, 3.2, 2.7]}}}, "in_rev-vdW-DF2": {"apart": {"cod*": "no bond to the slab", "cyclo[CH2CH2CHCHCH2CHCHCH]*": "C to 1 Cu (×2)", "H*": "H to 3 Cu"}, "along_the_path": {"before": {"eV_against_the_top_on_the_structures_mesh": -0.94, "parting_C15–H17_Å": 1.11, "bonded": "no bond to the slab"}, "top": {"eV_against_the_top_on_the_structures_mesh": 0.0, "parting_C15–H17_Å": 1.67, "bonded": "C to 1 Cu (×2); H to 1 Cu"}, "after": {"eV_against_the_top_on_the_structures_mesh": -0.41, "parting_C15–H17_Å": 2.64, "bonded": "C to 1 Cu (×3); H to 3 Cu"}}, "at_the_top": {"bonds_to_the_slab_Å": {"C11–Cu(s)": [2.2], "C15–Cu(s)": [2.32], "H17–Cu(s)": [1.64]}, "own_bonds_Å": {"C1–C3": 1.34, "C3–C5": 1.5, "C5–C8": 1.54, "C8–C11": 1.51, "C11–C13": 1.41, "C13–C15": 1.45, "C1–C18": 1.51, "C15–C18": 1.52}, "bader_charge_e": -0.21, "bader_charges_e": {"C1": -0.04, "C3": -0.04, "C5": 0.04, "C8": 0.05, "C11": -0.12, "C13": -0.09, "C15": -0.09, "C18": 0.06}, "work_function_eV": {"clean": 5.02, "with_it": 4.03}, "d_band_centre_of_the_bonded_atoms_when_clean_eV": -2.44, "largest_move_of_a_slab_atom_Å": 0.16, "wavenumbers_cm-1": "967i 33 43 57 106 114 137 161 272 282 300 327 383 456 504 577 636 690 693 728 802 823 853 883 907 957 959 971 1000 1017 1066 1105 1128 1183 1209 1232 1257 1275 1289 1335 1340 1369 1382 1404 1408 1417 1442 1459 1655 2890 2916 2918 2947 2951 2968 2993 3002 3020 3026 3052", "structure_Å": "C1 0.00 0.00 4.64; H2 0.20 -0.80 5.36; C3 -0.58 1.11 5.13; H4 -0.77 1.11 6.21; C5 -1.00 2.38 4.45; H6 -2.00 2.65 4.83; H7 -0.34 3.19 4.78; C8 -1.06 2.40 2.91; H9 -0.06 2.23 2.48; H10 -1.33 3.43 2.61; C11 -2.10 1.46 2.34; H12 -3.13 1.80 2.50; C13 -1.98 0.06 2.24; H14 -2.94 -0.48 2.17; C15 -0.83 -0.80 2.42; H16 -1.12 -1.83 2.65; H17 0.13 -1.29 1.14; C18 0.38 -0.31 3.21; H19 0.85 0.55 2.71; H20 1.14 -1.11 3.21; Cu(s) -2.26 1.53 0.15; Cu(s) -1.00 -0.71 0.11"}}, "notes": ["In RPBE the reactant lies above the free molecule at this structure, so that method's rates here mean little.", "No barrier was sought between the gas and its adsorbed state."], "run_times": ["a search for a fragment's poses with the learned potential PET-MAD (84 atoms): 725 s on 16 vCPUs (AMD EPYC).", "a search for a step's saddles with the learned potential PET-MAD (84 atoms): 830 s on 16 vCPUs (Intel Xeon).", "rev-vdW-DF2 search for a saddle and its ends in our DFT code, with the learned potential PET-MAD choosing the steps, 2 runs (84 atoms): 409 to 865 s each on 16 vCPUs (AMD EPYC).", "rev-vdW-DF2 relaxation of a slab in our DFT code (64 atoms): 33 s on 16 vCPUs (AMD EPYC).", "rev-vdW-DF2 single point on a slab in our DFT code, with a search for lower electronic states, 3 runs (64 to 84 atoms): 22 to 687 s each on 16 vCPUs (AMD EPYC).", "r²SCAN+rVV10 single point on a slab in our DFT code, with a search for lower electronic states, 2 runs (64 to 84 atoms): 210 to 429 s each on 16 vCPUs (AMD EPYC).", "optB88-vdW single point on a slab in our DFT code, with a search for lower electronic states, 2 runs (64 to 84 atoms): 73 to 121 s each on 16 vCPUs (Intel Xeon).", "RPBE single point on a slab in our DFT code, with a search for lower electronic states, 2 runs (64 to 84 atoms): 50 to 106 s each on 16 vCPUs (AMD EPYC).", "searches for saddles and their ends with a learned potential, and not DFT (84 atoms): 17 s on one shared H100.", "rev-vdW-DF2 force constants of an adsorbate by finite differences in our DFT code, 4 runs (84 atoms): 431 to 1,231 s each on 16 vCPUs (AMD EPYC, Intel Xeon)."]}